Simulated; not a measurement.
{"formula": "CaZrTiIr2", "space_group": "I-4m2", "property": "electric field gradients and quadrupole couplings", "method": {"name": "r²SCAN", "program": "dft", "known_error": "These runs use's own PAW data, which differ from the ground state's."}, "notes": ["The gradients are for atoms at rest. Vzz is the tensor's principal value of largest size. A coupling is the size of eQVzz/h, for the isotope's tabulated quadrupole moment Q (Stone, IAEA, INDC(NDS)-0833, 2021).", "Spin–orbit coupling is left out, which can move the gradients at and beside Ir. In our tests it moved some heavy elements' by next to nothing, and Bi's in Bi₂Se₃ by over half."], "caution": "Some of these results are doubtful; see the notes after them.", "values": {"sites": {"Ca": {"Vzz_1e21_V_per_m2": 1.66, "asymmetry": 0.0, "isotope": "43Ca", "quadrupole_coupling_size_MHz": 1.64, "highest_NQR_line_MHz": 0.351}, "Zr": {"Vzz_1e21_V_per_m2": 8.33, "asymmetry": 0.0, "isotope": "91Zr", "quadrupole_coupling_size_MHz": 35.4, "highest_NQR_line_MHz": 10.6}, "Ti": {"Vzz_1e21_V_per_m2": 3.06, "asymmetry": 0.0, "isotope": "49Ti", "quadrupole_coupling_size_MHz": 18.3, "highest_NQR_line_MHz": 3.91}, "Ir": {"Vzz_1e21_V_per_m2": -28.0, "asymmetry": 0.22, "Vzz_axis": "along c (towards a neighbouring Ir)", "isotope": "191Ir", "quadrupole_coupling_size_MHz": 552, "highest_NQR_line_MHz": 278}}}, "structure": {"cell": {"a": 4.369, "c": 10.969}, "sites": [["Ca", "2a", 0, 0, 0], ["Zr", "2c", 0, 0.5, 0.25], ["Ti", "2d", 0, 0.5, 0.75], ["Ir", "4e", 0, 0, 0.3827]], "relaxed_in": "r²SCAN", "starting_structure": "a calculated one from the Open Quantum Materials Database"}, "ground_state": {"method": "r²SCAN", "program": "dft", "energy_above_hull_meV_per_atom": 44, "magnetic_order": "none"}, "notes_on_the_results": {"notes": ["By Löwdin's projections in the DFT code, Ir's d orbitals hold 8.06 electrons, and dxy + dx²−y² − (dxz + dyz)/2 − dz² is +0.07, with z along the axis of Vzz. These counts move charge from anions to cations, so they compare only between sites with like neighbours, and to about 0.03 electron. A positive imbalance makes Vzz more positive, but uneven p orbitals, which aren't counted, often outweigh it.", "The gradient at Ir is less sure than the known error says.", "At Ca, Zr and Ti, a coarser mesh of k-points may change the gradient by up to a quarter, or by 0.04 × 10²¹ V/m² where it is small."]}, "run_times": {"this_property": ["r²SCAN single point with electric field gradients (5 atoms, 4,000 k-points): 42 s on 4 vCPUs (Intel Xeon).", "r²SCAN single point with electric field gradients on a coarser k-mesh as a check (5 atoms, 1,944 k-points): 50 s on 4 vCPUs (Intel Xeon).", "r²SCAN single point (5 atoms, 864 k-points): 16 s on 4 vCPUs (AMD EPYC).", "Together these used 7.2 vCPU-minutes."]}}